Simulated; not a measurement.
{"formula": "Ca(H2SO4)2(HSO4)2", "space_group": "P-1", "property": "relaxed structure and formation energy", "method": {"name": "r²SCAN+rVV10", "program": "dft", "known_error": "On molecular and organic crystals with hydrogen in our tests, none with a Hubbard U, it put 14 formation energies 0.1 eV per atom below their measured enthalpies, and made volumes 5% too small, on average. Its competing phases and elements may have used any of our builds. Put on one zero, their energies agreed within 0.13 meV per atom in nine of ten, but about one magnetic run in fifty ended in another state."}, "notes": ["A learned potential took the relaxation's first steps, and DFT finished it. No distortion of lower symmetry was looked for, except any that an order of spins or orbitals brings, so the crystal may be unstable against one.", "The hull is built from a list of measured and predicted phases of these elements, in the same method. Most of those were relaxed by a learned potential and then loosely by DFT, which in a few left the potential's cell as it was.", "The formation energy leaves out zero-point energy, which matters with so much hydrogen.", "A label such as H1 counts that element's sites, in the structure's order.", "The formation energy is relative to fcc Ca, H₂ molecules, orthorhombic S₈ and O₂ molecules.", "The gap in r²SCAN+rVV10 is typically 20 to 30% too narrow, by our tests."], "caution": "Some of these results are doubtful; see the notes after them.", "values": {"formation_energy_eV_per_atom": -1.502, "energy_above_hull_meV_per_atom": 4, "cohesive_energy_eV_per_atom": 4.25, "band_gap_eV": 6.77, "gap_is_direct": false, "least_direct_gap_eV": 6.78, "density_g_per_cm3": 2.26, "volume_Å3_per_atom": 11.69, "magnetic_order": "none", "dimensions_of_bonding": 1, "is_polar": false, "nearest_neighbours_Å": {"H–O": 1.0, "S–O": 1.44, "Ca–O": 2.3}, "neighbours": {"Ca": "6 O (2 at 2.30, 2 at 2.31 and 2 at 2.33 Å) [CaO₆ octahedron, angles 86 to 94°]", "H1, H2 and H3": "1 O at 1.00 to 1.02 Å, facing 1 O at 1.51 to 1.70 Å (O–H···O 165 to 179°)", "S1 and S2": "4 O at 1.44 to 1.56 Å", "O1, O5 and O6": "1 S at 1.44 to 1.45 Å and 1 Ca at 2.30 to 2.33 Å", "O2, O3 and O7": "1 H at 1.00 to 1.02 Å and 1 S at 1.53 to 1.56 Å", "O4 and O8": "1 S at 1.44 to 1.47 Å"}, "lowest_mixture_of_other_formulas": [{"formula": "H2SO4", "space_group": "P2_1/c", "share_of_atoms": 0.518, "formation_energy_eV_per_atom": -1.233, "structure_is_from": "the Materials Project"}, {"formula": "Ca(HSO4)2", "space_group": "Pbca", "share_of_atoms": 0.481, "formation_energy_eV_per_atom": -1.799, "structure_is_from": "the Materials Project"}], "energy_above_that_mixture_meV_per_atom": 4}, "structure": {"cell": {"a": 5.262, "b": 7.854, "c": 8.13, "alpha": 88.18, "beta": 73.66, "gamma": 78.32}, "sites": [["Ca", "1a", 0, 0, 0], ["H", "2i", 0.2522, 0.0333, 0.4141], ["H", "2i", 0.2896, 0.4723, 0.6553], ["H", "2i", 0.3273, 0.5304, 0.1911], ["S", "2i", 0.0806, 0.3398, 0.26], ["S", "2i", 0.4697, 0.8205, 0.2481], ["O", "2i", 0.0325, 0.754, 0.8418], ["O", "2i", 0.1468, 0.5452, 0.6054], ["O", "2i", 0.2266, 0.464, 0.1349], ["O", "2i", 0.2594, 0.2406, 0.3489], ["O", "2i", 0.2732, 0.1276, 0.7744], ["O", "2i", 0.3482, 0.8738, 0.1101], ["O", "2i", 0.273, 0.9045, 0.4202], ["O", "2i", 0.4896, 0.6325, 0.2758]], "relaxed_in": "r²SCAN+rVV10", "before_relaxation": {"source": "a calculated one from the Materials Project", "space_group": "P-1", "cell": {"a": 5.493, "b": 7.883, "c": 8.762, "alpha": 88.35, "beta": 76.63, "gamma": 80.25}, "sites": [["Ca", "1a", 0, 0, 0], ["H", "2i", 0.2789, 0.0305, 0.3913], ["H", "2i", 0.2811, 0.4747, 0.6709], ["H", "2i", 0.3141, 0.5285, 0.1998], ["S", "2i", 0.065, 0.3377, 0.2605], ["S", "2i", 0.4677, 0.8217, 0.2354], ["O", "2i", 0.0443, 0.7574, 0.8382], ["O", "2i", 0.1477, 0.5483, 0.6209], ["O", "2i", 0.2086, 0.4627, 0.1477], ["O", "2i", 0.2296, 0.2415, 0.351], ["O", "2i", 0.2886, 0.1177, 0.8028], ["O", "2i", 0.3148, 0.8708, 0.12], ["O", "2i", 0.315, 0.9012, 0.3994], ["O", "2i", 0.4968, 0.6336, 0.2632]]}}, "notes_on_the_results": {"notes": ["Through its 6 O, Ca shares corners with 6 S. Through its 4 O, S1 shares a corner with 1 Ca. Through its 4 O, S2 shares corners with 2 Ca.", "The strongest bonds, judged by their lengths, form chains, and the shortest contact between those is H–O at 1.51 Å. Between atoms other than H it is O–O at 2.53 Å.", "Learned potentials relaxed some other structures of this formula and put them higher, and DFT didn't calculate them, so one may still be lower.", "No moments survive from a start with parallel spins.", "The band gap is indirect, from the zone-boundary point k = (0, 0, 0.5) to Γ. The least direct gap lies at Γ. Here k is in the reciprocal axes of the conventional cell."]}, "run_times": {"relaxation_and_ground_state": ["The learned potential PET-MAD, first guess at the structure, which DFT may not use (27 atoms): 18 s on 4 vCPUs (AMD EPYC).", "r²SCAN+rVV10 single point (27 atoms, 32 k-points, spin-polarised): 9 s on 16 vCPUs (AMD EPYC).", "r²SCAN+rVV10 relaxation, 2 runs (27 atoms): 19 s (144 k-points, 2 steps) and 24 s (32 k-points, 12 steps) on 16 vCPUs (AMD EPYC).", "r²SCAN+rVV10 single point with band energies, 2 runs (27 atoms, 32 k-points): 9 s (bands at 30 k-points) and 17 s (bands at 128 k-points) on 16 vCPUs (AMD EPYC).", "Together these used 22 vCPU-minutes."]}}